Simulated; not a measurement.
{"formula": "Ru2As3P", "space_group": "Pm", "property": "refractive index and optical absorption", "method": {"name": "r²SCAN by independent particles, moved to HSE06's gap, without excitons, local fields, phonons or spin–orbit coupling", "program": "dft", "known_error": "In our tests on 54 crystals with direct gaps over 1.2 eV, it missed the refractive index measured below the gap by 3% on average, while Abbe numbers were about a quarter too high, and absorption near the edge was often only half the measured."}, "notes": ["The onsets share the error of HSE06's gap. In our tests on 13 compounds of Ru, Rh or Os without moments, to which it gave under 2.3 eV, HSE06's gap was always wider than the measured one, by 0.35 eV on average.", "Coordinates of k are in the reciprocal axes of the conventional cell."], "caution": "The crystal's structure or ground state is in some doubt; see the notes after the results.", "structure": {"cell": {"a": 5.358, "b": 2.974, "c": 6.131, "beta": 90.84}, "sites": [["Ru", "1a", 0, 0, 0], ["Ru", "1b", 0.482, 0.5, 0.4851], ["As", "1a", 0.1577, 0, 0.6285], ["As", "1a", 0.8163, 0, 0.3608], ["As", "1b", 0.6494, 0.5, 0.8681], ["P", "1b", 0.3142, 0.5, 0.1279]], "relaxed_in": "r²SCAN", "starting_structure": "a calculated one from the Open Quantum Materials Database"}, "values": {"refractive_index_at_long_wavelengths": 4.1, "electronic_permittivity": 16.8, "refractive_index_at_589_nm": 4.95, "refractive_index_at_589_nm_by_polarisation": {"along b": 4.66, "at 35° from c": 5.09, "at 34° from a": 5.12}, "birefringence_at_long_wavelengths": 0.51, "birefringence_at_589_nm": 0.469, "abbe_number": null, "onset_of_direct_absorption_at_1_per_μm_eV": 1.54, "onset_above_band_gap_eV": 0.7, "onset_of_direct_absorption_at_10_per_μm_eV": 1.92, "direct_absorption_at_589_nm_per_μm": 22, "efficiency_of_an_ideal_solar_cell_0.5_μm_thick_by_direct_absorption_percent": 13.5}, "ground_state": {"method": "r²SCAN", "program": "dft", "energy_above_hull_meV_per_atom": 12, "magnetic_order": "none"}, "notes_on_the_results": {"notes": ["Every transition is moved up by 0.56 eV, which makes the least direct gap 1.53 eV, as in HSE06. The band gap in HSE06 is 0.84 eV, and without phonons nothing is absorbed between the two.", "The transition across r²SCAN's least direct gap, at a point near k = (0.02, 0.25, −0.26), is weak: its Kane energy 2|p|²/m is 0.27 eV, as a mean over polarisations. The first transition at that point whose mean Kane energy is 1 eV or more lies 1.63 eV higher.", "Some polarisation reaches 1 per μm at 1.53 eV, and at 1.76 eV all of them do, a spread of 0.23 eV. The first polarisation lies along c and the last along b, 90° apart.", "Up to 9 eV, the mean ε₂, smoothed, has a peak of 29 at 4.5 eV.", "Light of 589 nm lies above the direct gap, so the index there is the real part of a complex one, which we haven't tested and which can change fast with the wavelength. The mean index doesn't rise from 656 nm to 486, where it is 5.11 and 4.63, so it has no Abbe number.", "Sunlight (AM1.5G) offers 52.4 mA/cm² above the band gap of 0.84 eV, of which a film 500 nm thick on a mirror, with no reflection at its front, absorbs 27.1 by direct transitions. With only the radiative loss of a perfect absorber with that gap, a film's efficiency would be 13.5%. With so indirect a gap a real film also absorbs with a phonon's help, as silicon does, and could be far more efficient.", "The remaining notes are on the crystal's structure and ground state.", "In r²SCAN, a gap as narrow as this crystal's is often half the real one, or less."]}, "run_times": {"this_property": ["HSE06 single point with band energies (6 atoms, 180 k-points, bands at 10 k-points): 45 s on 16 vCPUs (AMD EPYC).", "r²SCAN single point with independent-particle optics, 2 runs (6 atoms, 320 k-points): 30 s (1 k-point for the optics, 19 empty bands) and 4.6 min (31 empty bands) on 4 vCPUs (AMD EPYC).", "Together these used 32 vCPU-minutes."]}}